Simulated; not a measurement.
{"formula": "ZnCr2Se4", "space_group": "Fd-3m", "property": "the gap and the moments in a hybrid functional", "method": {"name": "a hybrid functional, starting from the crystal as relaxed in r²SCAN", "program": "dft", "settings": {"hybrid": "PBE0"}, "run_in": "PBE0", "as_run": ["The DFT code calculated the crystal as relaxed in r²SCAN, with no atom moved and in its magnetic order, in PBE0, which has 25% exact exchange at every range, with the rest of exchange and correlation from PBE."], "in_general": "Bands and any moments are made self-consistent in the hybrid from the ground state's magnetic order, with atoms held and without spin–orbit coupling. The less a crystal screens, the more exact exchange it needs. In our tests against 125 nonmagnetic solids' measured gaps, HSE06 was mostly nearer where PBE0 gave under 5 eV, which averaged 0.5 too wide. PBE0 was nearer above. Beyond 6.5 eV both fell short. The DFT code gives the levels and the moments, and our own scripts find the band edges among them."}, "notes": ["The DFT code calculated the crystal as relaxed in r²SCAN, with no atom moved and in its magnetic order, in PBE0, which has 25% exact exchange at every range, with the rest of exchange and correlation from PBE."], "values": {"band_gap_by_PBE0_in_eV": 1.83}, "structure": {"origin_choice": 2, "cell": {"a": 10.536}, "sites": [["Zn", "8a", 0.125, 0.125, 0.125], ["Cr", "16d", 0.5, 0.5, 0.5], ["Se", "32e", 0.2594, 0.2594, 0.2594]], "relaxed_in": "r²SCAN", "starting_structure": "a calculated one from the Materials Project"}, "notes_on_the_results": {"notes": ["Band gap (PBE0): 1.83 eV, from the top of the valence bands at Γ in the majority spin to the bottom of the conduction bands at Γ in the other. The least direct gap within one spin is 2.02 eV, at Γ. r²SCAN's own gap is 0.68 eV, and its least direct gap within one spin is 0.77 eV.", "Moments in PBE0: Cr 2.99 (2.92 before) μB, with a net moment of 6.00 μB per formula unit."]}, "run_times": {"this_calculation": ["PBE0 single point (14 atoms, 3×3×3 k-mesh, spin-polarised): 20 s on 16 vCPUs (AMD EPYC).", "PBE0 single point with band energies (14 atoms, 3×3×3 k-mesh, bands at 5 k-points, spin-polarised): 76 s on 16 vCPUs (Intel Xeon).", "Together these used 26 vCPU-minutes."]}}